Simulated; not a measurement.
{"formula": "CaAgF3", "space_group": "Cmmm", "property": "band gap under pressure", "method": {"name": "r²SCAN, from cells of slightly less and more volume with the shape and atoms relaxed, at 0 K", "program": "dft", "known_error": "In our tests of r²SCAN on nine mostly stiff crystals without moments, the gap's dE/d ln V was on average 1.0 eV from the measured one and its dE/dP 7 meV per GPa, though a soft crystal's error per GPa can be many times that."}, "notes": ["The remaining notes are on the crystal's structure and ground state.", "r²SCAN puts Cu's and Ag's filled d levels too high, so such a compound's gap is typically 1 to 2 eV too narrow, and can close."], "caution": "Some of these results are doubtful; see the notes after them.", "values": {"gap_slope_with_pressure_meV_per_GPa": 28.5, "gap_slope_with_log_volume_eV": -1.53, "least_direct_gap_slope_with_log_volume_eV": -0.48, "hydrostatic_bulk_modulus_GPa": 53.8}, "structure": {"cell": {"a": 8.273, "b": 11.245, "c": 3.499}, "sites": [["Ag", "2a", 0, 0, 0], ["Ag", "2b", 0.5, 0, 0], ["Ca", "4f", 0.25, 0.25, 0.5], ["F", "4j", 0, 0.1678, 0.5], ["F", "8p", 0.2116, 0.3714, 0]], "relaxed_in": "r²SCAN", "starting_structure": "a calculated one from the Alexandria database"}, "ground_state": {"method": "r²SCAN", "program": "dft", "energy_above_hull_meV_per_atom": 121, "band_gap_eV": 2.1, "magnetic_order": "none"}, "notes_on_the_results": {"notes": ["With 2% less and more volume (steps of 0.02 in ln V), and the shape and atoms relaxed, the pressure changes by +1.13 and −1.02 GPa, which is a bulk modulus of 53.8 GPa. Each 1% of volume changes a by 0.15%, b by 0.49% and c by 0.36%.", "The r²SCAN gap changes by +30 meV when squeezed and by −31 meV when stretched, so dE/d ln V is −1.53 eV and dE/dP is 28.5 meV per GPa.", "The least direct gap changes by +10 meV when squeezed and by −9 meV when stretched, so its dE/d ln V is −0.48 eV and its dE/dP is 8.9 meV per GPa.", "In this method a strain lowers the structure's energy, so it is mechanically unstable, and these results are for it with its symmetry kept.", "A slope of under 1 eV in the volume is within the method's error, so even its sign is unsure.", "The remaining notes are on the crystal's structure and ground state.", "Another structure of this formula, one from Alexandria in space group Pnma, lies 52 meV per atom below the crystal."]}, "run_times": {"this_property": ["r²SCAN relaxation in a fixed cell, 8 runs (10 atoms, 288 k-points): from 6 s to 25 s (both of those: 4 steps) on 16 vCPUs, summing to 85 s.", "r²SCAN single point with band energies, 3 runs (10 atoms, 72 k-points, bands at 48 k-points): 9 to 19 s each on 4 vCPUs (Intel Xeon), summing to 38 s.", "Together these used 25 vCPU-minutes."]}}